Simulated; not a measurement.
{"formula": "Sb3AsS6", "space_group": "Pmc2_1", "property": "Raman spectrum", "method": {"name": "harmonic modes at Γ, from force constants by displacements in r²SCAN+rVV10, and Born charges and Raman tensors by perturbation theory in r²SCAN, with Placzek's formula for a powder's areas at 532 nm and 300 K, off resonance", "program": "The DFT code, with our own scripts for the modes, their symmetries and their areas", "known_error": "In our tests on 40 insulators, half of 110 measured Raman lines were met within 1.4%, and nine in ten within 7%; the line of largest area was the one that is measured strongest in 8 of 10 crystals (whose spectra we took from memory), and no efficiency was set against a measured one."}, "notes": ["Strongest means of largest area. Widths aren't calculated, and a narrow line may stand taller.", "Only a few kinds of bond are examined in naming a mode's motion, so it may also stretch others.", "Polar modes are given at their transverse frequencies, with only the Raman area that is scattered within about 15 cm⁻¹ of those. Their longitudinal and oblique waves scatter at other frequencies, and are left out of the lines, the total and the shares.", "Wavevectors q are in the reciprocal axes of the conventional cell.", "The values leave out spin–orbit coupling.", "The remaining notes are on the crystal's structure and ground state.", "Without spin–orbit coupling, a narrow gap in r²SCAN+rVV10 of a compound of Sb, Te, Hg or Tl can be too wide as well as too narrow."], "caution": "Some of these results are doubtful; see the notes after them.", "values": {"lines_allowed_by_symmetry": 57, "strongest_line_cm-1": 59, "strongest_line_percent_of_area": 18, "strongest_line_efficiency_1e-9_per_cm_per_sr": 25000, "total_efficiency_1e-9_per_cm_per_sr": 140000, "lines": [{"frequency_cm-1": 27, "symmetry": "A2", "area_percent_of_strongest": null, "kinetic_energy_and_motion": "Sb 74%, S 16%"}, {"frequency_cm-1": 35, "symmetry": "A1", "area_percent_of_strongest": null, "kinetic_energy_and_motion": "Sb 64%, S 29%"}, {"frequency_cm-1": 42, "symmetry": "B1", "area_percent_of_strongest": null, "kinetic_energy_and_motion": "Sb 90%"}, {"frequency_cm-1": 44, "symmetry": "B2", "area_percent_of_strongest": null, "kinetic_energy_and_motion": "Sb 73%, S 25%"}, {"frequency_cm-1": 46, "symmetry": "A2", "area_percent_of_strongest": null, "kinetic_energy_and_motion": "Sb 97%"}, {"frequency_cm-1": 50, "symmetry": "B2", "area_percent_of_strongest": null, "kinetic_energy_and_motion": "Sb 69%, S 17%"}, {"frequency_cm-1": 50, "symmetry": "B1", "area_percent_of_strongest": 6, "kinetic_energy_and_motion": "Sb 87%"}, {"frequency_cm-1": 51, "symmetry": "A1", "area_percent_of_strongest": 36, "kinetic_energy_and_motion": "Sb 66%, S 20%"}, {"frequency_cm-1": 56, "symmetry": "A2", "area_percent_of_strongest": 40, "kinetic_energy_and_motion": "Sb 83%"}, {"frequency_cm-1": 59, "symmetry": "A2", "area_percent_of_strongest": 100, "kinetic_energy_and_motion": "As 79%"}, {"frequency_cm-1": 61, "symmetry": "B1", "area_percent_of_strongest": 22, "kinetic_energy_and_motion": "As 74%, Sb 20%"}, {"frequency_cm-1": 66, "symmetry": "B2", "area_percent_of_strongest": 1, "kinetic_energy_and_motion": "S 38%, As 35%, Sb 27%"}, {"frequency_cm-1": 73, "symmetry": "A1", "area_percent_of_strongest": 1, "kinetic_energy_and_motion": "Sb 82%, S 18%"}, {"frequency_cm-1": 78, "symmetry": "A1", "area_percent_of_strongest": 1, "kinetic_energy_and_motion": "As 43%, S 31%, Sb 26%"}, {"frequency_cm-1": 89, "symmetry": "A1", "area_percent_of_strongest": 6, "kinetic_energy_and_motion": "Sb 56%, S 27%, As 17%"}, {"frequency_cm-1": 89, "symmetry": "B2", "area_percent_of_strongest": 5, "kinetic_energy_and_motion": "Sb 61%, S 25%"}, {"frequency_cm-1": 96, "symmetry": "B2", "area_percent_of_strongest": 7, "kinetic_energy_and_motion": "Sb 67%, S 28%"}, {"frequency_cm-1": 100, "symmetry": "B1", "area_percent_of_strongest": 6, "kinetic_energy_and_motion": "S 68%, Sb 28%"}, {"frequency_cm-1": 111, "symmetry": "A1", "area_percent_of_strongest": 1, "kinetic_energy_and_motion": "Sb 51%, S 26%, As 23%"}, {"frequency_cm-1": 116, "symmetry": "A2", "area_percent_of_strongest": 24, "kinetic_energy_and_motion": "S 83%"}, {"frequency_cm-1": 122, "symmetry": "B2", "area_percent_of_strongest": 5, "kinetic_energy_and_motion": "S 41%, Sb 38%, As 21%"}, {"frequency_cm-1": 127, "symmetry": "B2", "area_percent_of_strongest": 3, "kinetic_energy_and_motion": "Sb 70%, S 24%"}, {"frequency_cm-1": 127, "symmetry": "A1", "area_percent_of_strongest": 4, "kinetic_energy_and_motion": "Sb 49%, S 49%"}, {"frequency_cm-1": 129, "symmetry": "B2", "area_percent_of_strongest": 1, "kinetic_energy_and_motion": "S 43%, As 29%, Sb 28%"}, {"frequency_cm-1": 136, "symmetry": "A1", "area_percent_of_strongest": 5, "kinetic_energy_and_motion": "S 45%, Sb 34%, As 21%"}, {"frequency_cm-1": 159, "symmetry": "B2", "area_percent_of_strongest": 12, "kinetic_energy_and_motion": "S 91%"}, {"frequency_cm-1": 162, "symmetry": "A1", "area_percent_of_strongest": 8, "kinetic_energy_and_motion": "S 87%"}, {"frequency_cm-1": 177, "symmetry": "A2", "area_percent_of_strongest": 60, "kinetic_energy_and_motion": "S 95%; stretches As–S"}, {"frequency_cm-1": 183, "symmetry": "B1", "area_percent_of_strongest": 26, "kinetic_energy_and_motion": "S 95%; stretches As–S"}, {"frequency_cm-1": 191, "symmetry": "A1", "area_percent_of_strongest": 9, "kinetic_energy_and_motion": "S 94%"}, {"frequency_cm-1": 193, "symmetry": "B2", "area_percent_of_strongest": 2, "kinetic_energy_and_motion": "S 94%"}, {"frequency_cm-1": 195, "symmetry": "B1", "area_percent_of_strongest": 1, "kinetic_energy_and_motion": "S 98%"}, {"frequency_cm-1": 197, "symmetry": "A2", "area_percent_of_strongest": "<1", "kinetic_energy_and_motion": "S 99%"}, {"frequency_cm-1": 210, "symmetry": "B1", "area_percent_of_strongest": "<1", "kinetic_energy_and_motion": "S 98%"}, {"frequency_cm-1": 210, "symmetry": "A2", "area_percent_of_strongest": 2, "kinetic_energy_and_motion": "S 97%"}, {"frequency_cm-1": 212, "symmetry": "A2", "area_percent_of_strongest": 5, "kinetic_energy_and_motion": "S 98%"}, {"frequency_cm-1": 213, "symmetry": "B1", "area_percent_of_strongest": 1, "kinetic_energy_and_motion": "S 98%"}, {"frequency_cm-1": 219, "symmetry": "A1", "area_percent_of_strongest": 10, "kinetic_energy_and_motion": "S 85%"}, {"frequency_cm-1": 221, "symmetry": "B2", "area_percent_of_strongest": 4, "kinetic_energy_and_motion": "S 87%"}, {"frequency_cm-1": 248, "symmetry": "A1", "area_percent_of_strongest": 3, "kinetic_energy_and_motion": "S 83%"}, {"frequency_cm-1": 248, "symmetry": "A2", "area_percent_of_strongest": 15, "kinetic_energy_and_motion": "S 88%"}, {"frequency_cm-1": 248, "symmetry": "B1", "area_percent_of_strongest": 7, "kinetic_energy_and_motion": "S 88%"}, {"frequency_cm-1": 252, "symmetry": "B2", "area_percent_of_strongest": 1, "kinetic_energy_and_motion": "S 82%"}, {"frequency_cm-1": 260, "symmetry": "A1", "area_percent_of_strongest": 5, "kinetic_energy_and_motion": "S 86%"}, {"frequency_cm-1": 261, "symmetry": "B2", "area_percent_of_strongest": "<1", "kinetic_energy_and_motion": "S 86%"}, {"frequency_cm-1": 276, "symmetry": "B2", "area_percent_of_strongest": 1, "kinetic_energy_and_motion": "S 83%"}, {"frequency_cm-1": 279, "symmetry": "A1", "area_percent_of_strongest": 2, "kinetic_energy_and_motion": "S 88%"}, {"frequency_cm-1": 295, "symmetry": "A1", "area_percent_of_strongest": 43, "kinetic_energy_and_motion": "S 78%"}, {"frequency_cm-1": 308, "symmetry": "B2", "area_percent_of_strongest": 3, "kinetic_energy_and_motion": "S 85%"}, {"frequency_cm-1": 314, "symmetry": "A1", "area_percent_of_strongest": 32, "kinetic_energy_and_motion": "S 83%"}, {"frequency_cm-1": 315, "symmetry": "B2", "area_percent_of_strongest": 9, "kinetic_energy_and_motion": "S 78%"}, {"frequency_cm-1": 317, "symmetry": "B2", "area_percent_of_strongest": 1, "kinetic_energy_and_motion": "S 85%"}, {"frequency_cm-1": 324, "symmetry": "A1", "area_percent_of_strongest": 10, "kinetic_energy_and_motion": "S 80%, Sb 17%"}, {"frequency_cm-1": 326, "symmetry": "A1", "area_percent_of_strongest": 4, "kinetic_energy_and_motion": "S 84%, Sb 16%"}, {"frequency_cm-1": 329, "symmetry": "B2", "area_percent_of_strongest": 2, "kinetic_energy_and_motion": "S 81%"}, {"frequency_cm-1": 360, "symmetry": "A1", "area_percent_of_strongest": 7, "kinetic_energy_and_motion": "S 76%, As 21%; stretches As–S"}, {"frequency_cm-1": 368, "symmetry": "B2", "area_percent_of_strongest": "<1", "kinetic_energy_and_motion": "S 76%, As 18%; stretches As–S"}], "optical_modes_by_where_symmetry_allows_them": {"Raman": "10A2", "Raman and infrared": "19A1 + 9B1 + 19B2"}, "mean_electronic_permittivity": 11.48}, "structure": {"cell": {"a": 3.766, "b": 11.061, "c": 11.528}, "sites": [["Sb", "2a", 0, 0.0827, 0], ["Sb", "2a", 0, 0.2861, 0.3198], ["Sb", "2b", 0.5, 0.2232, 0.6129], ["As", "2b", 0.5, 0.4296, 0.9162], ["S", "2a", 0, 0.0628, 0.6706], ["S", "2a", 0, 0.3148, 0.8452], ["S", "2a", 0, 0.3834, 0.512], ["S", "2b", 0.5, 0.1324, 0.4167], ["S", "2b", 0.5, 0.1965, 0.0947], ["S", "2b", 0.5, 0.4495, 0.257]], "relaxed_in": "r²SCAN+rVV10", "starting_structure": "a calculated one from the Materials Project"}, "ground_state": {"method": "r²SCAN+rVV10", "program": "dft", "energy_above_hull_meV_per_atom": 20, "magnetic_order": "none"}, "notes_on_the_results": {"notes": ["Its lines under 50 cm⁻¹ aren't counted among the strongest, in the shares or in the efficiencies. They lie close to the laser's own line, and their areas go nearly as the inverse square of an unsure frequency. As calculated, and in percent of the strongest line above 50 cm⁻¹, those areas are 6 at 27, 3 at 35, 22 at 42, 6 at 44, 29 at 46 and 8 at 50 cm⁻¹.", "In the vibration at 59 cm⁻¹, with the largest move of an atom taken as 0.1 Å, the first-order changes of length include −0.05 to +0.05 Å for As–S (2.27 to 2.41 Å long, and changing most at 2.41) and −0.03 to +0.03 Å for Sb–S (2.46 to 2.84 Å long, and changing most at 2.71).", "For the three strongest lines above 50 cm⁻¹, the sites with at least 15% of the kinetic energy are: As (79%) in the A2 line at 59 cm⁻¹; S2 (59%) and S1 (29%) in the A2 line at 177 cm⁻¹; S2 (34%) and S4 (15%) in the A1 line at 295 cm⁻¹. An element's sites are numbered in the structure's order.", "With a least direct gap of only 1.05 eV in r²SCAN+rVV10, the Raman strengths are rough, and in our test a gap of 1.2 eV gave ZnO the wrong strongest line. They grow fast as a gap narrows, so any error in the gap shows in them, and a laser of 2.33 eV that is near the real gap, or above it, gives other strengths, by resonance.", "Its harmonic spectrum, by frozen waves, leaves it unsettled whether any mode is imaginary. The lowest came out at 3i cm⁻¹ at q = (1/4, 0, 0)."]}, "run_times": {"this_property": ["r²SCAN+rVV10 finite-difference Γ-point phonons with their ground state, 2 runs (20 atoms): 6.5 min (48 k-points) and 19 min (216 k-points) on 16 vCPUs (AMD EPYC).", "r²SCAN DFPT permittivity and Born charges with their ground state (20 atoms, 48 k-points, further k-points of its own for the field's response): 6 s on one H100 GPU.", "r²SCAN DFPT Raman tensors and χ⁽²⁾ with their ground state (20 atoms, 24 k-points, 260-point k-mesh for the density and further k-points of its own for the field's response): 11 min on 16 vCPUs (AMD EPYC 9R45).", "Together these used 9.7 vCPU-hours and 6 s of an H100."]}}